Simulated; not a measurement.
{"material": "amorphous Sr₀.₉Al₀.₁O₁.₀₅ on InP", "family": "amorphous insulators on silicon, germanium and other cubic channels", "design": {"channel": "InP", "host": "Sr", "guest": "Al", "share": 0.1, "nitrogen": 0}, "what": "one cell of amorphous Sr₀.₉Al₀.₁O₁.₀₅", "formula": "Al6Sr49O58", "method": "Quenched from the melt with the learned potential PET-MAD, which also gave the vibrations, and relaxed with its cell in r²SCAN (our DFT code). The gap with vibrations is from one snapshot, so its difference from the gap at rest is noisy. A gap is at Γ. It passes over one filled level for every 20 anions, and up to as many empty ones that are spread over fewer than ten atoms. Our DFT code is version 0.2.0, and VASP is version 6.6.1, in our patched build r10. PET-MAD gives forces in two ways, as the gradient of its energy and by a quicker direct prediction, which needn't agree with it. This cell was quenched with the gradient, and the glasses in the method's own check against measurements with the direct forces. The optical permittivity is from r²SCAN in VASP.", "check_against_measurements": {"summary": "This method failed its check, against internal photoemission from one group on 12 channels and photoemission from seven groups on silicon. Between channels, a change in the insulator's conduction edge over the channel's valence edge was 0.68 eV off (root mean square), where 0.5 was allowed and predicting no change gives 0.70. A change of insulator was 0.69 eV off for electrons, against 0.64, and 0.87 for holes, against 0.92. Without silica, both were about twice as far off as predicting no change. Against internal photoemission, the conduction edges of insulators other than silica lay 0.5 eV too low on silicon, on average, and 0.5 eV too high on germanium. Barriers for holes were 0.7 eV too high on average, and Al₂O₃'s and HfO₂'s on silicon 0.9 to 2.3 eV too high. Nine of the alloy channels weren't compared, SiGe among them. The channel's gap, which the barrier for electrons subtracts, is unchecked, as are the density, the permittivity and the bonds.", "properties": {}}, "caveats": ["By our own rule, a cell is partly crystallised if its cations' strongest Bragg peak is over half a perfect crystal's. Glassy ones have 0.15 to 0.4 of it, and some lie between.", "The hybrid's gaps of these glasses can miss those of real films by about 2 eV either way. Silica's is 9.9 eV against a measured 8.9 (Afanas'ev and Stesmans, 2000)."], "quench_ps": 13.8, "partly_crystallised": false, "density_g_cm3": 4.267, "optical_permittivity_zz": 3.27, "gap_ev": {"r2scan": 2.855, "hse06": 3.788, "dielectric_dependent_pbe0": 4.985, "dielectric_dependent_pbe0_with_vibrations": 4.72}, "cations": {"Al": {"anions_around": 4.0, "median_bond_angstrom": 1.776}, "Sr": {"anions_around": 5.429, "median_bond_angstrom": 2.526}}, "largest_force_left_ev_angstrom": 0.045, "structure_from_learned_potential": {"lattice_angstrom": [[12.773, 0.0, 0.0], [0.0, 12.773, 0.0], [0.0, 0.0, 12.773]], "sites_fractional": [["Al", 0.3868, 0.2625, 0.5513], ["Sr", 0.5983, 0.9466, 0.9364], ["O", 0.5135, 0.6853, 0.4733], ["O", 0.4344, 0.0288, 0.8515], ["O", 0.2509, 0.7127, 0.5516], ["Sr", 0.3303, 0.182, 0.2419], ["Al", 0.7484, 0.3839, 0.3721], ["O", 0.7754, 0.9407, 0.3127], ["O", 0.021, 0.881, 0.2172], ["O", 0.6639, 0.0697, 0.5192], ["O", 0.0432, 0.7279, 0.5325], ["Sr", 0.5622, 0.1725, 0.4096], ["Sr", 0.9673, 0.3294, 0.609], ["O", 0.7831, 0.7271, 0.711], ["O", 0.8817, 0.9622, 0.5164], ["O", 0.4653, 0.5635, 0.0053], ["Sr", 0.6007, 0.1608, 0.1589], ["Sr", 0.8302, 0.8837, 0.1451], ["O", 0.496, 0.8247, 0.0389], ["Al", 0.4454, 0.6947, 0.3505], ["O", 0.3742, 0.208, 0.6782], ["O", 0.1079, 0.2062, 0.6767], ["Sr", 0.9868, 0.3322, 0.33], ["Sr", 0.5231, 0.3124, 0.7356], ["Sr", 0.8361, 0.1217, 0.0499], ["Sr", 0.1801, 0.4795, 0.2244], ["O", 0.6943, 0.2777, 0.2991], ["O", 0.4792, 0.0559, 0.2855], ["O", 0.9276, 0.1835, 0.211], ["O", 0.4113, 0.9528, 0.5932], ["O", 0.9352, 0.257, 0.9503], ["Sr", 0.9355, 0.8354, 0.3792], ["Sr", 0.6342, 0.6776, 0.0482], ["O", 0.255, 0.7683, 0.7971], ["O", 0.1766, 0.9699, 0.8583], ["O", 0.4415, 0.249, 0.1095], ["Sr", 0.4111, 0.773, 0.6292], ["Sr", 0.8309, 0.5917, 0.842], ["Sr", 0.7031, 0.6297, 0.3162], ["Sr", 0.7728, 0.326, 0.8691], ["O", 0.3468, 0.1773, 0.4502], ["O", 0.0391, 0.7785, 0.7982], ["O", 0.4393, 0.3498, 0.8863], ["Sr", 0.2929, 0.0422, 0.7116], ["Al", 0.1562, 0.8116, 0.5309], ["O", 0.1931, 0.2764, 0.9311], ["O", 0.5403, 0.6906, 0.2457], ["Al", 0.6797, 0.7949, 0.7728], ["Sr", 0.8268, 0.1204, 0.3862], ["Sr", 0.1151, 0.9457, 0.057], ["Sr", 0.888, 0.8776, 0.8685], ["O", 0.2303, 0.7999, 0.0703], ["Sr", 0.7006, 0.8937, 0.4685], ["O", 0.8576, 0.4331, 0.7241], ["O", 0.0151, 0.1685, 0.4407], ["Sr", 0.1764, 0.2694, 0.4671], ["Sr", 0.0432, 0.045, 0.5789], ["Sr", 0.2163, 0.5565, 0.4581], ["O", 0.1527, 0.8961, 0.6442], ["Sr", 0.2339, 0.3327, 0.7423], ["O", 0.7867, 0.7001, 0.1638], ["O", 0.0774, 0.6186, 0.3107], ["O", 0.7125, 0.7837, 0.9076], ["Sr", 0.5401, 0.892, 0.2095], ["Sr", 0.945, 0.5977, 0.1547], ["O", 0.2214, 0.5631, 0.0752], ["O", 0.9434, 0.0069, 0.7421], ["O", 0.1923, 0.0842, 0.1557], ["O", 0.314, 0.383, 0.5497], ["O", 0.5702, 0.4879, 0.6637], ["O", 0.1789, 0.5036, 0.8189], ["O", 0.3544, 0.5877, 0.3358], ["O", 0.6989, 0.2672, 0.037], ["O", 0.0665, 0.4352, 0.4928], ["Sr", 0.1382, 0.676, 0.9548], ["Sr", 0.4821, 0.4808, 0.4887], ["O", 0.5189, 0.2964, 0.5385], ["Sr", 0.6683, 0.6361, 0.5839], ["Sr", 0.7092, 0.3668, 0.6055], ["Sr", 0.5419, 0.0532, 0.6773], ["O", 0.9675, 0.5944, 0.9681], ["O", 0.9421, 0.9833, 0.9989], ["Sr", 0.5382, 0.5681, 0.8299], ["Sr", 0.3467, 0.8709, 0.9334], ["O", 0.6871, 0.503, 0.9272], ["O", 0.6886, 0.2203, 0.7353], ["O", 0.8319, 0.4665, 0.2941], ["Sr", 0.3782, 0.675, 0.123], ["O", 0.1533, 0.9025, 0.4259], ["Sr", 0.3539, 0.9736, 0.4171], ["Sr", 0.0408, 0.4227, 0.9391], ["Sr", 0.0936, 0.2401, 0.1021], ["Sr", 0.1829, 0.78, 0.2632], ["O", 0.8311, 0.3214, 0.4663], ["O", 0.565, 0.7321, 0.7326], ["Sr", 0.1434, 0.6387, 0.7015], ["O", 0.682, 0.005, 0.0869], ["Sr", 0.0657, 0.0559, 0.2905], ["O", 0.8014, 0.7144, 0.4578], ["Sr", 0.8308, 0.3473, 0.1399], ["Sr", 0.3065, 0.4574, 0.9558], ["Sr", 0.0451, 0.1275, 0.8487], ["Al", 0.1496, 0.8599, 0.779], ["O", 0.6673, 0.4731, 0.4397], ["O", 0.1752, 0.2958, 0.2805], ["O", 0.0154, 0.4136, 0.139], ["O", 0.6825, 0.9321, 0.7478], ["Sr", 0.7861, 0.0704, 0.6681], ["Sr", 0.3643, 0.1865, 0.9525], ["O", 0.3791, 0.8128, 0.3182], ["Sr", 0.9479, 0.5794, 0.4457], ["Sr", 0.5509, 0.3927, 0.0346], ["Sr", 0.9216, 0.8205, 0.6365]]}, "structure_after_r2scan": {"lattice_angstrom": [[12.83, -0.243, -0.098], [-0.243, 12.545, 0.015], [-0.098, 0.015, 13.021]], "sites_fractional": [["Al", 0.3848, 0.2543, 0.5527], ["Sr", 0.5976, 0.9475, 0.9363], ["O", 0.524, 0.6866, 0.4655], ["O", 0.4363, 0.0267, 0.8529], ["O", 0.2511, 0.7187, 0.5573], ["Sr", 0.3314, 0.186, 0.24], ["Al", 0.7506, 0.3833, 0.3729], ["O", 0.7772, 0.935, 0.3173], ["O", 0.02, 0.8836, 0.2217], ["O", 0.6691, 0.0681, 0.518], ["O", 0.0432, 0.7281, 0.5313], ["Sr", 0.5652, 0.1711, 0.4111], ["Sr", 0.9685, 0.3381, 0.6083], ["O", 0.7815, 0.7321, 0.7135], ["O", 0.8831, 0.9635, 0.5202], ["O", 0.4682, 0.5649, 0.0021], ["Sr", 0.5983, 0.1631, 0.1579], ["Sr", 0.8306, 0.8851, 0.1512], ["O", 0.4923, 0.8257, 0.0403], ["Al", 0.4492, 0.6911, 0.3468], ["O", 0.3686, 0.2001, 0.6771], ["O", 0.0969, 0.2171, 0.6793], ["Sr", 0.9871, 0.3323, 0.3297], ["Sr", 0.5211, 0.3103, 0.7346], ["Sr", 0.8341, 0.1219, 0.05], ["Sr", 0.1829, 0.4818, 0.2237], ["O", 0.6964, 0.2742, 0.2994], ["O", 0.4783, 0.0596, 0.2839], ["O", 0.9269, 0.1818, 0.2108], ["O", 0.4182, 0.9529, 0.5882], ["O", 0.9343, 0.2577, 0.9515], ["Sr", 0.9367, 0.8396, 0.3849], ["Sr", 0.6327, 0.6793, 0.0467], ["O", 0.2438, 0.7735, 0.808], ["O", 0.1726, 0.9755, 0.8621], ["O", 0.44, 0.248, 0.1026], ["Sr", 0.4246, 0.7694, 0.6099], ["Sr", 0.8325, 0.5924, 0.8403], ["Sr", 0.7017, 0.63, 0.3163], ["Sr", 0.7732, 0.3245, 0.8677], ["O", 0.3408, 0.1746, 0.448], ["O", 0.0305, 0.7757, 0.8012], ["O", 0.4336, 0.3501, 0.8786], ["Sr", 0.3033, 0.0257, 0.7131], ["Al", 0.1564, 0.8153, 0.5352], ["O", 0.1901, 0.2753, 0.933], ["O", 0.5396, 0.6912, 0.2426], ["Al", 0.6774, 0.7969, 0.7706], ["Sr", 0.8275, 0.1181, 0.3877], ["Sr", 0.1097, 0.9456, 0.0592], ["Sr", 0.8837, 0.8775, 0.8683], ["O", 0.2261, 0.8005, 0.075], ["Sr", 0.7022, 0.8885, 0.4702], ["O", 0.8552, 0.4356, 0.721], ["O", 0.0157, 0.1693, 0.4401], ["Sr", 0.1778, 0.275, 0.4641], ["Sr", 0.0463, 0.0513, 0.5835], ["Sr", 0.2152, 0.5658, 0.4549], ["O", 0.1464, 0.8954, 0.65], ["Sr", 0.2368, 0.3326, 0.7403], ["O", 0.7861, 0.6969, 0.1641], ["O", 0.084, 0.6209, 0.3097], ["O", 0.7037, 0.7823, 0.904], ["Sr", 0.5412, 0.8942, 0.2092], ["Sr", 0.9465, 0.6006, 0.1565], ["O", 0.2217, 0.5571, 0.0703], ["O", 0.9449, 0.0051, 0.7427], ["O", 0.1903, 0.0862, 0.1562], ["O", 0.3188, 0.3784, 0.554], ["O", 0.5722, 0.4854, 0.6611], ["O", 0.1776, 0.5029, 0.8183], ["O", 0.3598, 0.5775, 0.3402], ["O", 0.6994, 0.2681, 0.0359], ["O", 0.07, 0.4391, 0.4888], ["Sr", 0.1367, 0.6748, 0.9556], ["Sr", 0.483, 0.4753, 0.4868], ["O", 0.5183, 0.2865, 0.5429], ["Sr", 0.6741, 0.6328, 0.5835], ["Sr", 0.7082, 0.3624, 0.6036], ["Sr", 0.5506, 0.0568, 0.6766], ["O", 0.9648, 0.5913, 0.9728], ["O", 0.9369, 0.9819, 0.0034], ["Sr", 0.5378, 0.5683, 0.8249], ["Sr", 0.3412, 0.8746, 0.9395], ["O", 0.6847, 0.4984, 0.9164], ["O", 0.6851, 0.2167, 0.7339], ["O", 0.8343, 0.4685, 0.2961], ["Sr", 0.3791, 0.6751, 0.1197], ["O", 0.158, 0.9067, 0.4312], ["Sr", 0.3546, 0.9737, 0.4168], ["Sr", 0.0436, 0.4227, 0.9436], ["Sr", 0.0908, 0.2406, 0.1043], ["Sr", 0.1829, 0.7886, 0.2642], ["O", 0.8324, 0.3232, 0.4673], ["O", 0.5652, 0.7306, 0.7232], ["Sr", 0.1438, 0.6415, 0.7036], ["O", 0.6785, 0.0025, 0.0926], ["Sr", 0.0687, 0.0617, 0.293], ["O", 0.8053, 0.7121, 0.459], ["Sr", 0.8311, 0.3486, 0.1427], ["Sr", 0.3062, 0.4555, 0.9531], ["Sr", 0.0468, 0.133, 0.8494], ["Al", 0.1406, 0.8628, 0.7851], ["O", 0.6677, 0.4689, 0.4378], ["O", 0.1736, 0.2952, 0.2802], ["O", 0.0149, 0.4145, 0.1433], ["O", 0.6832, 0.9367, 0.7502], ["Sr", 0.7922, 0.0708, 0.6656], ["Sr", 0.358, 0.1833, 0.9494], ["O", 0.3798, 0.8081, 0.3201], ["Sr", 0.9492, 0.5788, 0.4404], ["Sr", 0.5521, 0.3919, 0.0237], ["Sr", 0.9248, 0.8191, 0.6374]]}, "run_times": ["r²SCAN and HSE06 on the channel's crystal in our DFT code (8 atoms): 28 s on 16 vCPUs (AMD EPYC).", "melt and quench of the insulator on the channel with PET-MAD, 10 runs (231 atoms): 539 to 2,672 s each on 16 vCPUs (AMD EPYC, Intel Xeon).", "r²SCAN relaxation of the stack in our DFT code, 10 runs (231 atoms): 239 to 479 s each on 16 vCPUs (AMD EPYC, Intel Xeon).", "melt, quench and vibrations of the glass with PET-MAD, on its energy's gradient, 6 runs (113 atoms): 4,187 to 4,256 s each on 4 vCPUs (AMD EPYC).", "r²SCAN relaxation of the glass in our DFT code, 6 runs (113 atoms): 149 to 2,155 s each on 16 vCPUs (AMD EPYC, Intel Xeon).", "levels of the glass in our DFT code, once with HSE06 and twice with dielectric-dependent PBE0, 6 runs (113 atoms): 319 to 690 s each on 16 vCPUs (AMD EPYC, Intel Xeon)."]}